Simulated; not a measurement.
{"material": "amorphous SiO₂/largely crystalline HfO₂ with an oxide layer of 75% Tc and 25% Na", "family": "dipole layers between amorphous silica and largely crystalline hafnia", "design": {"dopant": "Na", "codopant": "Tc", "share": 75}, "added_cations_1e14_per_cm2": {"Na": 1.81, "Tc": 5.44}, "method": "Learned potentials made this structure. NEP89 quenched the two films, and PET-MAD relaxed them, and then, with every mass set to 25 u, melted the middle of the stack at 5000 K, held it at 3200 K for 4.5 ps, cooled it to 1400 K in 9 ps and then to 100 K, and relaxed it. r²SCAN at 500 eV (PAW, Γ point, dipole correction) then relaxed it for up to 12 steps, towards 0.12 eV/Å. Atoms tagged 0 stayed where the potentials put them, and those tagged 2 moved as one body. The undoped stacks' and crystalline oxides' values were calculated beforehand in the DFT code, with the same PAW files. A threshold shift is the vacuum step of a blank, which is the same stack with a layer of HfO₂, less this stack's. In trials with Tc alone, no chain of bonds joined the silica to the hafnia in 8 of 11 cells. The shift of such a cell is that of two separate faces with the oxide between them, and not of a bonded gate stack.", "check_against_measurements": "This method missed its check: for six elements, differences between mean shifts were 0.32 V off, where 0.25 was allowed and predicting no change gives 0.44. That supports a large change's direction, and not its size. The other quantities are unchecked. No measured shift was compared for Na. No measured shift was compared for Tc.", "limits": "There is no silicon channel, gate metal or fixed charge, and the layer was put at the interface by hand. The potentials have no explicit long-range electrostatics. PET-MAD's energies favour large dipoles more than r²SCAN's do, so it probably exaggerates differences between layers. The slab's free faces can set its gap. The melt's height is fixed by an assumed volume for each oxide, which the added thickness mostly repeats.", "note": "This is one small glass. Its step scatters from glass to glass by 0.6 to 1.2 V, depending on the layer, so only the mean of many is a prediction. A state's shares are as the DFT code divides it among the atoms, and another division would give other shares.", "zero_of_the_shifts": "The blank only adds HfO₂ to HfO₂, which should shift nothing, yet its vacuum step lies 0.26 ± 0.05 V from that of the stack with no layer, for an unknown cause. So the zero of these shifts is unsure by about that much, and those from the blank were mostly more negative than the measured ones.", "left_out_of_the_mean_because": "the gap was under 0.2 eV", "r2SCAN": {"vacuum_step_hafnia_less_silica_eV": -1.997, "slab_gap_eV": 0.045, "highest_filled_state_shares": {"O": 0.92, "Si": 0.04, "Hf": 0.0, "Tc": 0.03, "Na": 0.01}, "lowest_empty_state_shares": {"O": 0.5, "Si": 0.0, "Hf": 0.02, "Tc": 0.48, "Na": 0.0}, "threshold_shift_V": 0.156, "largest_force_left_eV_per_angstrom": 0.23, "dopants": {"Na": {"effective_coordination_number": 3.65, "oxygen_bond_angstrom": 2.342, "share_of_its_oxygens_on_Si": 0.62, "share_of_its_oxygens_on_Hf": 0.0}, "Tc": {"effective_coordination_number": 4.11, "oxygen_bond_angstrom": 1.734, "share_of_its_oxygens_on_Si": 0.08, "share_of_its_oxygens_on_Hf": 0.44}}, "Si_O_Si_bridges": 47, "oxygens_on_one_Si": 3, "O_O_bonds": 0}, "structure_from_the_learned_potentials": {"cell_angstrom": [10.5, 10.5, 32.0], "elements": "O Si O Si O O Si Si O Si O Si O O O O Si O O O O Si Si O O O Si O O O O O Si O O O O Si O O O O Si O O Si Si Si O O O Si O O Si O O O O O O Si Si O O O O O Si Si Si Si O Hf O O Hf O O O Hf Hf O O O Hf O Hf O Hf O O Hf O O O O Hf O O O O O Hf Hf O O Hf Hf O O Hf Hf O Hf O O Hf O O O O O O O O Hf O Hf O Hf O O O O O O Hf O O O Hf Hf Hf O O O Tc Tc O O Na O O O Tc O Tc Tc O Tc O O O O O O O O O O O O Na", "tags": "001110000111110001010111100110010101011101101011111100110110000000000011112222222112121111212222121111112121222222222121111222211122121211112111111111111111111111111111111111", "positions_angstrom": [[10.264, 2.8, 5.686], [2.263, 7.018, 7.231], [3.953, 2.489, 13.366], [7.321, 10.325, 12.429], [4.034, 5.156, 13.126], [3.798, 2.827, 8.476], [10.419, 5.594, 7.726], [8.931, 3.667, 6.195], [3.517, 6.931, 6.228], [4.718, 6.515, 12.548], [4.648, 1.146, 10.36], [3.678, 2.403, 10.034], [7.88, 4.099, 11.822], [3.828, 6.85, 11.227], [2.628, 7.058, 8.811], [5.298, 7.05, 8.052], [6.586, 6.3, 8.644], [8.543, 9.46, 12.899], [7.691, 7.498, 8.709], [8.672, 6.492, 10.902], [1.378, 5.684, 7.048], [1.141, 2.052, 11.758], [4.794, 9.37, 13.958], [8.838, 2.434, 9.998], [0.413, 0.463, 11.157], [4.754, 1.205, 6.534], [3.985, 2.627, 6.871], [6.509, 9.897, 11.058], [1.602, 1.258, 13.154], [5.816, 10.239, 8.505], [1.142, 0.468, 6.316], [4.677, 7.799, 13.578], [9.658, 3.0, 8.756], [3.666, 10.254, 13.219], [2.437, 2.69, 6.323], [2.168, 1.985, 10.433], [10.167, 6.987, 8.503], [7.377, 5.567, 11.334], [4.162, 3.632, 10.983], [6.199, 10.077, 13.644], [7.506, 3.908, 5.409], [1.708, 8.544, 10.8], [5.292, 10.203, 10.044], [3.308, 9.922, 7.626], [10.113, 2.609, 12.159], [5.055, 7.336, 6.464], [0.591, 9.649, 10.257], [9.061, 7.478, 9.622], [6.405, 5.544, 10.044], [7.714, 1.441, 12.239], [9.64, 8.865, 10.171], [3.449, 3.782, 12.454], [1.452, 8.335, 6.723], [1.031, 9.946, 8.723], [3.068, 7.871, 10.198], [4.168, 9.05, 10.084], [5.306, 8.948, 6.241], [1.864, 3.595, 12.27], [6.367, 6.268, 12.435], [5.923, 6.235, 5.599], [10.247, 4.506, 8.908], [1.723, 9.815, 7.301], [6.281, 4.722, 6.17], [6.855, 5.044, 7.659], [4.933, 3.802, 6.242], [8.547, 2.899, 7.578], [9.44, 5.187, 6.505], [0.447, 2.175, 8.171], [0.943, 2.064, 6.602], [4.836, 10.209, 7.199], [3.078, 1.181, 13.738], [8.607, 2.636, 11.59], [0.587, 2.311, 22.832], [2.3, 1.04, 22.348], [0.665, 6.363, 26.528], [0.66, 8.804, 26.589], [9.414, 2.416, 26.167], [2.41, 6.412, 24.569], [4.16, 6.362, 26.526], [2.412, 1.164, 24.585], [2.411, 7.658, 26.158], [7.803, 5.634, 19.625], [0.092, 9.621, 18.448], [9.411, 9.137, 24.776], [9.364, 8.354, 16.194], [5.914, 2.416, 26.167], [1.559, 7.668, 18.882], [5.804, 0.956, 22.363], [9.309, 2.437, 21.007], [4.484, 4.094, 21.122], [5.908, 6.416, 24.568], [1.772, 5.296, 17.524], [0.664, 4.999, 25.051], [2.412, 3.882, 24.77], [7.662, 8.805, 26.591], [0.662, 3.561, 26.586], [5.68, 2.784, 21.86], [9.411, 7.66, 26.16], [7.813, 7.796, 22.618], [0.585, 3.104, 19.362], [5.494, 8.17, 21.476], [8.638, 5.492, 15.387], [2.997, 1.074, 15.36], [7.61, 9.012, 21.084], [4.162, 10.251, 25.067], [0.716, 10.25, 22.892], [9.414, 6.412, 24.572], [9.409, 6.419, 22.491], [7.663, 10.252, 25.07], [5.913, 3.887, 24.772], [7.663, 1.119, 26.544], [2.412, 2.414, 26.167], [0.662, 10.251, 25.068], [9.416, 3.882, 24.768], [7.665, 4.999, 25.049], [0.665, 1.117, 26.544], [4.16, 8.803, 26.588], [9.613, 0.94, 22.41], [4.163, 1.117, 26.543], [9.3, 10.096, 20.899], [4.379, 5.298, 22.76], [6.21, 10.438, 20.637], [0.485, 5.152, 22.927], [5.913, 9.141, 24.78], [7.665, 3.561, 26.582], [5.912, 1.168, 24.585], [5.911, 7.659, 26.158], [10.315, 3.402, 14.752], [4.402, 9.358, 20.199], [7.754, 3.529, 19.237], [4.162, 4.998, 25.05], [2.411, 9.137, 24.776], [7.644, 5.305, 22.974], [9.413, 1.163, 24.586], [8.908, 1.081, 18.561], [7.66, 6.364, 26.522], [4.392, 9.916, 18.182], [0.496, 3.792, 21.496], [7.665, 0.197, 22.866], [6.078, 5.414, 20.69], [4.161, 3.56, 26.583], [2.545, 2.124, 19.471], [0.703, 9.234, 20.416], [6.039, 6.496, 22.505], [1.609, 5.317, 20.317], [10.375, 7.706, 21.331], [5.345, 1.525, 16.748], [1.031, 6.032, 18.828], [4.087, 0.454, 16.75], [4.519, 9.549, 15.588], [9.507, 3.55, 17.42], [8.016, 7.753, 14.268], [3.842, 3.591, 19.311], [7.688, 2.884, 15.307], [10.169, 0.47, 15.945], [0.039, 9.482, 16.681], [6.432, 7.997, 16.498], [9.008, 3.851, 15.701], [5.56, 6.879, 17.415], [2.709, 1.156, 17.748], [9.246, 2.599, 19.085], [1.194, 0.811, 20.608], [4.36, 6.23, 16.453], [7.758, 7.6, 19.727], [9.82, 6.012, 18.537], [2.624, 9.002, 20.883], [1.541, 8.972, 16.101], [4.83, 7.568, 18.85], [3.768, 0.897, 20.576], [4.099, 0.114, 22.962], [6.711, 5.601, 17.842], [9.311, 5.097, 20.904], [2.572, 3.043, 21.533], [10.059, 0.418, 13.495]]}, "structure_after_r2SCAN": {"cell_angstrom": [10.5, 10.5, 32.0], "elements": "O Si O Si O O Si Si O Si O Si O O O O Si O O O O Si Si O O O Si O O O O O Si O O O O Si O O O O Si O O Si Si Si O O O Si O O Si O O O O O O Si Si O O O O O Si Si Si Si O Hf O O Hf O O O Hf Hf O O O Hf O Hf O Hf O O Hf O O O O Hf O O O O O Hf Hf O O Hf Hf O O Hf Hf O Hf O O Hf O O O O O O O O Hf O Hf O Hf O O O O O O Hf O O O Hf Hf Hf O O O Tc Tc O O Na O O O Tc O Tc Tc O Tc O O O O O O O O O O O O Na", "tags": "001110000111110001010111100110010101011101101011111100110110000000000011112222222112121111212222121111112121222222222121111222211122121211112111111111111111111111111111111111", "positions_angstrom": [[10.264, 2.8, 5.686], [2.263, 7.018, 7.231], [4.004, 2.47, 13.396], [7.364, 10.308, 12.367], [4.055, 5.137, 13.135], [3.798, 2.827, 8.476], [10.419, 5.594, 7.726], [8.931, 3.667, 6.195], [3.517, 6.931, 6.228], [4.744, 6.483, 12.526], [4.636, 1.12, 10.376], [3.693, 2.39, 10.025], [7.93, 4.087, 11.828], [3.833, 6.815, 11.221], [2.628, 7.058, 8.811], [5.298, 7.05, 8.052], [6.586, 6.3, 8.644], [8.608, 9.439, 12.808], [7.691, 7.498, 8.709], [8.68, 6.493, 10.907], [1.378, 5.684, 7.048], [1.176, 1.998, 11.776], [4.902, 9.328, 13.932], [8.884, 2.42, 10.017], [0.458, 0.44, 11.176], [4.754, 1.205, 6.534], [3.985, 2.627, 6.871], [6.522, 9.873, 11.033], [1.666, 1.207, 13.176], [5.816, 10.239, 8.505], [1.142, 0.468, 6.316], [4.728, 7.776, 13.542], [9.658, 3.0, 8.756], [3.754, 10.236, 13.258], [2.437, 2.69, 6.323], [2.174, 1.997, 10.44], [10.167, 6.987, 8.503], [7.4, 5.539, 11.317], [4.188, 3.599, 11.0], [6.3, 10.042, 13.619], [7.506, 3.908, 5.409], [1.722, 8.528, 10.807], [5.291, 10.187, 10.033], [3.308, 9.922, 7.626], [10.155, 2.584, 12.199], [5.055, 7.336, 6.464], [0.61, 9.629, 10.253], [9.064, 7.48, 9.61], [6.421, 5.526, 10.04], [7.745, 1.414, 12.204], [9.652, 8.86, 10.178], [3.494, 3.751, 12.472], [1.452, 8.335, 6.723], [1.031, 9.946, 8.723], [3.077, 7.85, 10.193], [4.182, 9.024, 10.097], [5.306, 8.948, 6.241], [1.904, 3.552, 12.307], [6.388, 6.217, 12.427], [5.923, 6.235, 5.599], [10.247, 4.506, 8.908], [1.723, 9.815, 7.301], [6.281, 4.722, 6.17], [6.855, 5.044, 7.659], [4.933, 3.802, 6.242], [8.547, 2.899, 7.578], [9.44, 5.187, 6.505], [0.447, 2.175, 8.171], [0.943, 2.064, 6.602], [4.836, 10.209, 7.199], [3.146, 1.155, 13.769], [8.653, 2.62, 11.599], [0.584, 2.032, 22.891], [2.346, 0.767, 22.432], [0.707, 6.061, 26.609], [0.702, 8.502, 26.671], [9.457, 2.115, 26.248], [2.453, 6.11, 24.65], [4.203, 6.06, 26.608], [2.454, 0.862, 24.666], [2.453, 7.356, 26.24], [7.849, 5.354, 19.677], [0.228, 9.501, 18.482], [9.453, 8.835, 24.857], [10.095, 8.002, 16.115], [5.956, 2.114, 26.248], [1.393, 7.378, 18.877], [5.858, 0.648, 22.473], [9.324, 2.11, 21.0], [4.54, 3.794, 21.2], [5.951, 6.114, 24.65], [1.88, 5.022, 17.546], [0.706, 4.697, 25.132], [2.454, 3.58, 24.851], [7.705, 8.503, 26.672], [0.704, 3.259, 26.667], [5.714, 2.459, 21.92], [9.454, 7.358, 26.241], [7.845, 7.488, 22.688], [0.64, 2.8, 19.446], [5.546, 7.854, 21.532], [9.237, 4.953, 15.439], [3.124, 0.999, 15.395], [7.644, 8.704, 21.159], [4.204, 9.949, 25.148], [0.756, 9.964, 22.966], [9.457, 6.11, 24.654], [9.443, 6.121, 22.58], [7.705, 9.95, 25.151], [5.956, 3.585, 24.853], [7.706, 0.817, 26.625], [2.455, 2.112, 26.249], [0.704, 9.949, 25.149], [9.458, 3.58, 24.849], [7.708, 4.697, 25.13], [0.708, 0.815, 26.625], [4.202, 8.501, 26.669], [9.66, 0.62, 22.494], [4.206, 0.815, 26.624], [9.333, 9.803, 20.966], [4.429, 4.988, 22.831], [6.24, 10.135, 20.737], [0.534, 4.865, 22.992], [5.955, 8.839, 24.861], [7.708, 3.26, 26.663], [5.955, 0.866, 24.666], [5.954, 7.357, 26.24], [11.405, 3.301, 15.06], [4.433, 9.07, 20.285], [7.92, 3.267, 19.088], [4.204, 4.696, 25.132], [2.453, 8.835, 24.858], [7.687, 4.999, 23.047], [9.455, 0.861, 24.668], [8.859, 0.732, 18.726], [7.702, 6.062, 26.603], [4.368, 9.694, 18.242], [0.544, 3.519, 21.581], [7.716, -0.124, 22.946], [6.15, 5.093, 20.752], [4.204, 3.258, 26.665], [2.597, 1.829, 19.54], [0.735, 8.932, 20.49], [6.082, 6.189, 22.592], [1.603, 5.045, 20.327], [10.397, 7.423, 21.426], [5.317, 1.286, 16.92], [1.035, 5.699, 18.816], [4.063, 0.214, 16.809], [4.7, 9.476, 15.581], [9.799, 2.822, 17.348], [8.57, 7.605, 14.032], [3.882, 3.293, 19.394], [8.848, 2.313, 14.724], [10.529, 0.197, 15.928], [0.503, 9.292, 16.751], [6.713, 7.986, 16.757], [9.822, 3.372, 15.608], [5.74, 6.811, 17.468], [2.658, 0.953, 17.778], [9.338, 2.259, 19.128], [1.226, 0.509, 20.706], [4.604, 6.305, 16.357], [7.861, 7.301, 19.785], [9.836, 5.49, 18.521], [2.649, 8.645, 20.898], [2.154, 9.011, 16.456], [4.925, 7.388, 18.912], [3.773, 0.585, 20.641], [4.139, -0.19, 23.022], [6.775, 5.429, 17.866], [9.33, 4.797, 20.98], [2.605, 2.756, 21.618], [10.056, 0.433, 13.524]]}, "run_times": ["melt and quench of 2 cells with the learned potential PET-MAD, 64 runs (174 atoms): 2,402 to 5,936 s each on 4 vCPUs (AMD EPYC, Intel Xeon).", "r²SCAN relaxation, 128 runs (174 atoms): 200 to 1,229 s each on 16 vCPUs (AMD EPYC, Intel Xeon).", "HSE06 single point, 3 runs (174 atoms): 1,116 to 1,695 s each on 16 vCPUs (Intel Xeon)."]}